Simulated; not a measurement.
{"reaction": "CH4 → CH3 + H", "what": "Loss of H from methane as a radical, in the gas", "about": "Each species is calculated as one uncharged molecule in vacuum, in its lowest form found, whatever its form in a real solid, liquid or vapour. Molecules are chosen to fill series, and some have never been made.", "series": ["Loss of H from MH4 as a radical, in the gas", "Loss of X from CH3X as a radical, in the gas", "Loss of X from CX4 as a radical, in the gas", "Loss of H from CH3Z as a radical, in the gas", "Loss of H from CHZ3 as a radical, in the gas", "Loss of H from CHₙF₄₋ₙ as a radical, in the gas", "Loss of H from CHₙI₄₋ₙ as a radical, in the gas", "Loss of H from CHₙCl₄₋ₙ as a radical, in the gas", "Loss of H from CHₙBr₄₋ₙ as a radical, in the gas", "Loss of H from CHₙ as a radical, in the gas"], "method": {"program": "Our DFT code, in Gaussian basis sets, with all electrons and scalar relativity (X2C).", "structures": "Shapes, conformers and spins were searched with the learned potential OrbMol-v2. The lowest few of each spin were then relaxed in PBE0-D3(BJ), which also gave the harmonic vibrations. That used x2c-TZVPPall on C and H, and the energies' basis on other atoms.", "energies": "Single points on those structures, each with a search for lower electronic states, in x2c-TZVPPall (quadruple zeta from K on) with added diffuse functions, and with no counterpoise correction. Open shells are unrestricted, and so is a singlet where that lowers it. Each species has the spin that is lowest in ωB97M-V, which is the main method. ωB97M(2) is a double hybrid.", "CCSD(T)": "On restricted Hartree–Fock orbitals, in x2c-TZVPPall, plus MP2's change on going to x2c-QZVPPall with added diffuse functions. Hf to Hg instead have cc-pwCVTZ-PP and cc-pwCVQZ-PP, with core potentials. The valence is correlated, with any shells just under it, and the rest is frozen. It isn't extrapolated to a complete basis.", "ωB97M-V in PySCF": "A repeat in a second code, PySCF, on the same structures, in def2-TZVPPD, which has core potentials beyond Kr and otherwise no relativity.", "thermal_terms": "An ideal gas at 1 bar, of rigid rotors with PBE0-D3(BJ)'s unscaled harmonic vibrations. The entropy of modes under about 100 cm⁻¹ is damped by Grimme's formula. Only one conformer counts, so entropies and free energies of floppy molecules are rough. All the methods share these terms, and the spin–orbit shift.", "charges_and_bond_orders": "Intrinsic charges and spin populations come from our DFT code's own form of intrinsic atomic orbitals, and bond orders are Wiberg–Mayer indices in similar orbitals.", "spin_orbit_coupling": "Only degenerate radicals' first-order lowering is counted, from their PBE0 orbitals, or for a free atom from our DFT code's built-in PBE atom."}, "check_against_measurements": "On 36 measured main-group bond enthalpies (nearly all to H, halogens or alkyls, and none of them to Ga or In), ωB97M-V is off by a mean of 10 kJ/mol (3.1%), and passes the marks that were set beforehand. Its changes between like molecules are 18% off, and 40 of the 40 clear ones have the right sign. The other methods' mean errors are PBE0-D3(BJ) 4.7% on 39, r²SCAN-D4 5.4% on 39, ωB97M(2) 3.3%, CCSD(T) 3.3% on 38. Cases that the two ωB97M functionals were probably fitted to don't count for those.", "check_of_the_search": "Of 139 random reactions that were searched again, with 2.5 times the effort and other random starts, 0 of 263 species and 2 of 32 saddles came out over 4 kJ/mol lower. The largest fall in a barrier was 41 kJ/mol (13%). The reaction enthalpies moved by a mean of 0.1 kJ/mol (0.04%). That leaves out 1 whose repeat hadn't ended.", "products_less_reactants": {"enthalpy_at_298_K_kJ_per_mol": {"ωB97M-V": 438.7, "PBE0-D3(BJ)": 426.1, "r²SCAN-D4": 419.3, "ωB97M(2)": 440.6, "CCSD(T)": 436.2, "ωB97M-V in PySCF": 439.0}, "agreement": "The 6 values agree on its sign. They span 21 kJ/mol, or 5% of ωB97M-V's.", "its_parts_kJ_per_mol": {"ωB97M-V electronic energy": 471.3, "spin–orbit shift": 0.0, "PBE0-D3(BJ) zero-point energy": -39.3, "heating to 298 K": 6.7}, "PBE0-D3(BJ)_entropy_at_298_K_J_per_mol_K": 123, "ωB97M-V_Gibbs_energy_at_1_bar_kJ_per_mol": {"298 K": 402, "500 K": 376, "700 K": 348}, "D3(BJ)_dispersion's_part_of_PBE0's_value_kJ_per_mol": 0.7}, "the_broken_bond_in_PBE0-D3(BJ)": {"ligand": "H", "distances_Å": {"C–H": 1.089}, "bond_order": 0.96, "relaxed_force_constant_N_per_m": 538, "ligand's_intrinsic_charge_e": 0.19, "ligand's_Bader_charge_e": 0.0, "electronic_energy_to_part_the_unrelaxed_fragments_kJ_per_mol": 488, "their_relaxation_afterwards_kJ_per_mol": {"the rest": -29, "the ligand": 0}}, "ceilings_on_the_rate": {"method": "A rough ceiling, as no path was searched: the equilibrium constant, times the rate at which the two products would rejoin if every collision of hard spheres 5 Å across did so, and at most kT/h. A barrier to rejoining, a change of spin or the need to line up makes the real rate lower, perhaps by powers of ten. It's the forward rate alone, in the high-pressure limit, so a small molecule at a reactor's pressure can be far slower, and a surface far faster. The rates aren't checked against measurements, and an error of 10 kJ/mol changes one 8-fold at 300 °C. The methods share their entropies, whose error can be tenfold too, and isn't in the spread.", "200 °C": {"log10_of_the_rate_per_s": {"ωB97M-V": -31.3, "PBE0-D3(BJ)": -29.9, "r²SCAN-D4": -29.2, "ωB97M(2)": -31.5, "CCSD(T)": -31.0}, "spread_across_methods_in_powers_of_ten": 2.3, "in_ωB97M-V": {"set_by": "the products' parting", "ΔH_kJ_per_mol": 443, "log10_of_the_prefactor_of_exp(−ΔH/RT)_per_s": 17.6}}, "300 °C": {"log10_of_the_rate_per_s": {"ωB97M-V": -22.8, "PBE0-D3(BJ)": -21.6, "r²SCAN-D4": -21.0, "ωB97M(2)": -23.0, "CCSD(T)": -22.6}, "spread_across_methods_in_powers_of_ten": 1.9, "in_ωB97M-V": {"set_by": "the products' parting", "ΔH_kJ_per_mol": 445, "log10_of_the_prefactor_of_exp(−ΔH/RT)_per_s": 17.7}}, "400 °C": {"log10_of_the_rate_per_s": {"ωB97M-V": -16.8, "PBE0-D3(BJ)": -15.8, "r²SCAN-D4": -15.3, "ωB97M(2)": -16.9, "CCSD(T)": -16.6}, "spread_across_methods_in_powers_of_ten": 1.6, "in_ωB97M-V": {"set_by": "the products' parting", "ΔH_kJ_per_mol": 446, "log10_of_the_prefactor_of_exp(−ΔH/RT)_per_s": 17.8}}}, "species": [{"species": "CH4", "name": "methane", "formula": "CH4", "spin": "singlet", "starts_relaxed": {"by the learned potential": 16, "by DFT, until clearly higher": 3}, "in_PBE0-D3(BJ)": {"bonds_to_the_centre": [{"ligand": "H", "count": 4, "distances_Å": {"C–H": 1.089}, "bond_order": 0.96, "relaxed_force_constant_N_per_m": 538, "ligand's_intrinsic_charge_e": 0.19}], "angles_degrees": {"H–C–H": [109]}, "centre's_charge_e": {"intrinsic": -0.76, "Bader": -0.01}, "dipole_moment_D": 0.0, "highest_filled_level_eV": -10.98, "orbital_gap_eV": 10.92, "zero_point_energy_kJ_per_mol": 117.4, "entropy_at_298_K_J_per_mol_K": 186, "strongest_harmonic_infrared_bands_[cm⁻¹,km/mol]": [[1327, 45], [3167, 57]], "atoms_Å": "C 0.000 0.000 0.000; H 1.071 0.178 -0.076; H -0.386 -0.312 -0.969; H -0.499 0.916 0.312; H -0.187 -0.782 0.734"}}, {"species": "CH3", "name": "methyl radical", "formula": "CH3", "spin": "doublet", "⟨S²⟩_in_ωB97M-V": 0.753, "starts_relaxed": {"by the learned potential": 16, "by DFT, until clearly higher": 3}, "in_PBE0-D3(BJ)": {"bonds_to_the_centre": [{"ligand": "H", "count": 3, "distances_Å": {"C–H": 1.079}, "bond_order": 0.96, "relaxed_force_constant_N_per_m": 578, "ligand's_intrinsic_charge_e": 0.2}], "angles_degrees": {"H–C–H": [120]}, "centre's_charge_e": {"intrinsic": -0.59, "Bader": -0.12}, "centre's_intrinsic_spin_population": 1.09, "dipole_moment_D": 0.0, "highest_filled_level_eV": -6.82, "orbital_gap_eV": 5.2, "zero_point_energy_kJ_per_mol": 78.2, "entropy_at_298_K_J_per_mol_K": 195, "strongest_harmonic_infrared_bands_[cm⁻¹,km/mol]": [[525, 82], [1400, 7], [3311, 7]], "atoms_Å": "C 0.000 0.000 0.000; H 0.547 -0.641 -0.674; H -0.046 1.063 -0.183; H -0.502 -0.422 0.857"}}, {"species": "H", "name": "hydrogen atom", "formula": "H", "smiles": "[H]", "spin": "doublet", "⟨S²⟩_in_ωB97M-V": 0.75}], "run_times": ["search over shapes, conformers and spins, with the learned potential OrbMol-v2, 2 runs (4 to 5 atoms): 8 to 9 s each on 4 vCPUs (AMD EPYC).", "PBE0-D3(BJ) relaxations and vibrations, in our DFT code, 3 runs (1 to 5 atoms): 4 to 8 s each on 4 vCPUs (AMD EPYC, Intel Xeon).", "single points in four functionals, with PBE0's charges and bond orders, in our DFT code, 3 runs (1 to 5 atoms): 7 to 15 s each on 4 vCPUs (AMD EPYC, Intel Xeon).", "CCSD(T) in a triple-zeta basis, and MP2 in a quadruple-zeta one, in our DFT code, 3 runs (1 to 5 atoms): 2 to 4 s each on 4 vCPUs (AMD EPYC).", "PBE0-D3(BJ) single points of the two unrelaxed fragments, in our DFT code (4 atoms): 3 s on 4 vCPUs (AMD EPYC)."]}